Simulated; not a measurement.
{"formula": "Y2FeIn8", "space_group": "P4/mmm", "property": "orbital make-up of the electronic states", "method": {"name": "r²SCAN, with Löwdin's projections of the states", "program": "our DFT code", "known_error": "In our tests on 61 crystals, our DFT code and VASP agreed within 0.05 eV on a centre and 1 point on a share nine times in ten, but another choice of orbitals often changes a share by 10 to 60% of itself, and typically moves a centre by 0.1 eV, or by 0.3 for an early metal's d and 0.7 for a metal's p."}, "notes": ["Our DFT code projects the states on free atoms' orbitals, made orthogonal by Löwdin's method, and our own script averages over energy, so counts and shares are approximate.", "A shell's centre is the mean energy of the middle 80% of its filled states, over all its element's atoms, and its marks are the means around their 10% and 90% points. Its count includes its share of the bonds, so a formally empty shell has one too.", "Energies are from the Fermi level, and states are counted down to −12 eV, or −17 for Y 4d, In 5s and In 5p. A shell may have gaps between its marks, so its centre is a mean and needn't be a level. Weight in a distant band can pull a mark far out, and the centre too.", "Densities of states are of both spins, and are converged to about 5%, except beside narrow peaks and in dips. Those at the Fermi level are averaged over about 0.1 eV, so beside a steep edge they take in its tail.", "The rest of the states lies in shells that aren't named, such as most elements' outer s, or in no orbital, as between the atoms. Most metals' empty p shells aren't projected on, so their neighbours' counts and shares take in part of that weight.", "The d shell of Y is wide enough to take in part of the neighbours' states, so its weight in the filled states and at the Fermi level can be too high.", "These states are calculated without spin–orbit coupling, which would split In 5p.", "The remaining notes are on the crystal's structure and ground state.", "r²SCAN puts the magnetic metals Cr, Fe and Co too low in energy beside many of their compounds, so one that has been made can seem unstable, most of all where that element is among its competing phases.", "r²SCAN can give a metal moments that are too large, or that the real one lacks, and can choose the wrong order."], "structure": {"cell": {"a": 4.603, "c": 12.172}, "sites": [["Y", "2g", 0, 0, 0.3095], ["Fe", "1a", 0, 0, 0], ["In", "2e", 0, 0.5, 0.5], ["In", "2h", 0.5, 0.5, 0.3092], ["In", "4i", 0, 0.5, 0.1213]], "relaxed_in": "r²SCAN", "starting_structure": "a calculated one from the Open Quantum Materials Database"}, "values": {"filled_shells": {"Y 4d": {"electrons_per_atom": 2.4, "centre_eV": -2.32, "lower_mark_eV": -6.0, "upper_mark_eV": -0.5}, "Fe 3d": {"electrons_per_atom": 6.8, "centre_eV": -2.55, "lower_mark_eV": -3.9, "upper_mark_eV": -0.6}, "In 5s": {"electrons_per_atom": 1.1, "centre_eV": -5.73, "lower_mark_eV": -8.7, "upper_mark_eV": -2.1}, "In 5p": {"electrons_per_atom": 2.0, "centre_eV": -3.28, "lower_mark_eV": -7.4, "upper_mark_eV": -0.8}}, "states_at_the_fermi_level_per_eV_per_atom": 0.35, "mean_states_per_eV_per_atom_in_ranges_from_the_fermi_level": {"−1.5 to 0 eV": 0.5, "−0.3 to 0 eV": 0.37, "0 to 0.3 eV": 0.41, "0 to 1.5 eV": 0.49}, "shares_at_the_fermi_level_percent": {"In 5p": 39, "Y 4d": 22, "Fe 3d": 22, "In 5s": 13, "the rest": 4}, "states_at_the_fermi_level_per_eV_per_atom_of_its_element": {"Y 4d": 0.42, "Fe 3d": 0.84, "In 5s": 0.063, "In 5p": 0.19}}, "ground_state": {"method": "r²SCAN", "program": "our DFT code", "energy_above_hull_meV_per_atom": 22, "magnetic_order": "antiferromagnetic"}, "notes_on_the_results": {"notes": ["Within 1.5 eV of the Fermi level the density of states, per eV and atom and averaged over about 0.1 eV, is highest (0.73) at −1.30 eV. Within 1.5 eV of the Fermi level it is lowest (0.35) at the Fermi level."]}, "run_times": {"this_property": ["Our DFT code, r²SCAN single point with density of states (22 atoms, 6×6×6 k-mesh, 11×11×11 k-mesh for the density of states, spin-polarised): 2.2 min on 16 vCPUs (AMD EPYC)."]}}